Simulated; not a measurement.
{"formula": "Ho3Pd2Ga9", "space_group": "Immm", "property": "orbital make-up of the electronic states", "method": {"name": "r²SCAN, with Löwdin's projections of the states", "program": "our DFT code", "known_error": "In our tests on 61 crystals, our DFT code and VASP agreed within 0.05 eV on a centre and 1 point on a share nine times in ten, but another choice of orbitals often changes a share by 10 to 60% of itself, and typically moves a centre by 0.1 eV, or by 0.3 for an early metal's d and 0.7 for a metal's p."}, "notes": ["Our DFT code projects the states on free atoms' orbitals, made orthogonal by Löwdin's method, and our own script averages over energy, so counts and shares are approximate.", "A shell's centre is the mean energy of the middle 80% of its filled states, over all its element's atoms, and its marks are the means around their 10% and 90% points. Its count includes its share of the bonds, so a formally empty shell has one too.", "Energies are from the Fermi level, and states are counted down to −12 eV, or −17 for Ho 5d, Ga 4s and Ga 4p. A shell may have gaps between its marks, so its centre is a mean and needn't be a level. Weight in a distant band can pull a mark far out, and the centre too.", "Densities of states are of both spins, and are converged to about 5%, except beside narrow peaks and in dips. Those at the Fermi level are averaged over about 0.1 eV, so beside a steep edge they take in its tail.", "The rest of the states lies in shells that aren't named, such as most elements' outer s, or in no orbital, as between the atoms. Most metals' empty p shells aren't projected on, so their neighbours' counts and shares take in part of that weight.", "The d shell of Ho is wide enough to take in part of the neighbours' states, so its weight in the filled states and at the Fermi level can be too high.", "The remaining notes are on the crystal's structure and ground state.", "Ho is calculated as trivalent, with its 4f electrons held in the core, so their moment and levels are left out. Its PAW file is pslibrary's, regenerated with an added f projector that was set by agreement with VASP."], "structure": {"cell": {"a": 4.237, "b": 9.408, "c": 12.438}, "sites": [["Ho", "2a", 0, 0, 0], ["Ho", "4i", 0, 0, 0.3023], ["Pd", "4h", 0, 0.1877, 0.5], ["Ga", "2d", 0.5, 0, 0.5], ["Ga", "8l", 0, 0.2811, 0.1382], ["Ga", "8l", 0, 0.3674, 0.3435]], "relaxed_in": "r²SCAN", "starting_structure": "a calculated one from the Materials Project"}, "values": {"filled_shells": {"Ho 5d": {"electrons_per_atom": 2.2, "centre_eV": -3.11, "lower_mark_eV": -8.0, "upper_mark_eV": -0.7}, "Pd 4d": {"electrons_per_atom": 9.2, "centre_eV": -4.0, "lower_mark_eV": -5.5, "upper_mark_eV": -2.3}, "Ga 4s": {"electrons_per_atom": 1.0, "centre_eV": -7.54, "lower_mark_eV": -10.5, "upper_mark_eV": -2.9}, "Ga 4p": {"electrons_per_atom": 2.2, "centre_eV": -3.97, "lower_mark_eV": -8.6, "upper_mark_eV": -1.2}}, "states_at_the_fermi_level_per_eV_per_atom": 0.17, "mean_states_per_eV_per_atom_in_ranges_from_the_fermi_level": {"−1.5 to 0 eV": 0.27, "−0.3 to 0 eV": 0.15, "0 to 0.3 eV": 0.25, "0 to 1.5 eV": 0.41}, "shares_at_the_fermi_level_percent": {"Ho 5d": 38, "Ga 4p": 34, "Ga 4s": 12, "Pd 4d": 11, "the rest": 5}, "states_at_the_fermi_level_per_eV_per_atom_of_its_element": {"Ho 5d": 0.3, "Pd 4d": 0.13, "Ga 4s": 0.031, "Ga 4p": 0.09}}, "ground_state": {"method": "r²SCAN", "program": "our DFT code", "energy_above_hull_meV_per_atom": 0, "magnetic_order_without_4f_moments": "none"}, "notes_on_the_results": {"notes": ["Within 1.5 eV of the Fermi level the density of states, per eV and atom and averaged over about 0.1 eV, is highest (0.57) at +0.50 eV. Within 1.5 eV of the Fermi level it is lowest (0.15) at −0.15 eV."]}, "run_times": {"this_property": ["Our DFT code, r²SCAN single point with density of states (14 atoms, 9×9×9 k-mesh, 17×17×17 k-mesh for the density of states): 2.0 min on 16 vCPUs (AMD EPYC)."]}}